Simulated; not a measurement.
{"formula": "Na2O2", "space_group": "P-62m", "property": "orbital make-up of the electronic states", "method": {"name": "r²SCAN, with Löwdin's projections of the states", "program": "our DFT code", "known_error": "In our tests on 61 crystals, our DFT code and VASP agreed within 0.05 eV on a centre and 1 point on a share nine times in ten, but another choice of orbitals often changes a share by 10 to 60% of itself, and typically moves a centre by 0.1 eV, or by 0.3 for an early metal's d and 0.7 for a metal's p."}, "notes": ["Our DFT code projects the states on free atoms' orbitals, made orthogonal by Löwdin's method, and our own script averages over energy, so counts and shares are approximate.", "A shell's centre is the mean energy of the middle 80% of its filled states, over all its element's atoms, and its marks are the means around their 10% and 90% points. Its count includes its share of the bonds, so a formally empty shell has one too.", "What a shell has below the lowest energy that is counted, as in the 2s bands of N, O and F, is left out, so its count can be short.", "Energies are from the valence-band top, and states are counted down to −12 eV. A shell may have gaps between its marks, so its centre is a mean and needn't be a level. Weight in a distant band can pull a mark far out, and the centre too.", "The shares of the highest filled and the lowest empty state are means over any states that are degenerate with them. Those within 0.3 eV can differ, since a flatter band nearby can outweigh that state.", "The remaining notes are on the crystal's structure and ground state.", "The gap in r²SCAN is typically 20 to 30% too narrow, by our tests."], "caution": "Some of these results are doubtful; see the notes after them.", "structure": {"cell": {"a": 6.156, "c": 4.435}, "sites": [["Na", "3f", 0.2999, 0, 0], ["Na", "3g", 0.6343, 0, 0.5], ["O", "2e", 0, 0, 0.3289], ["O", "4h", "1/3", "2/3", 0.1732]], "relaxed_in": "r²SCAN", "starting_structure": "a measured one from the Crystallography Open Database"}, "values": {"filled_shells": {"O 2p": {"electrons_per_atom": 4.7, "centre_eV": -2.79, "lower_mark_eV": -5.2, "upper_mark_eV": -0.3}}, "shares_within_0.3_eV_of_the_valence_band_top_percent": {"O 2p": 98, "the rest": 2}, "shares_within_0.3_eV_of_the_conduction_band_bottom_percent": {"O 2p": 51, "the rest": 49}, "shares_of_the_highest_filled_state_percent": {"O 2p": 99, "the rest": 1}, "shares_of_the_lowest_empty_state_percent": {"O 2p": 46, "the rest": 54}}, "ground_state": {"method": "r²SCAN", "program": "our DFT code", "energy_above_hull_meV_per_atom": 0, "magnetic_order": "none"}, "notes_on_the_results": {"notes": ["The rest of the states lies in shells that aren't named, such as most elements' outer s, or in no orbital, as between the atoms. At the conduction-band bottom it is so large that the named shells are a poor description. Most metals' empty p shells aren't projected on, so their neighbours' counts and shares take in part of that weight."]}, "run_times": {"this_property": ["Our DFT code, r²SCAN single point with density of states (12 atoms, 150 k-points, 1,573-point k-mesh for the density of states): 9 s on 16 vCPUs (AMD EPYC)."]}}